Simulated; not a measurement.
{"formula": "LaNbO4", "space_group": "C2/c", "property": "point defect", "of": {"defect": "interstitial La"}, "method": {"name": "HSE06 supercell at one k-point, with the atoms held where r²SCAN left them after a search in PBEsol, and corrected for its size", "program": "VASP 6.6.1, with our DFT code for the band gap and the permittivities, and pydefect 0.10.1 for the correction", "known_error": "This sort of defect wasn't checked systematically, but donors' levels deeper than 0.1 eV were 0.3 eV from measured ones on average, and anion vacancies' 0.5 eV."}, "notes": ["Charges from +3 to −3 were calculated, in a supercell of 60 atoms whose images lie 10.3 Å apart. There, at one mean-value k-point, away from Γ, VASP relaxed 20 defect structures with PBEsol, and then, with r²SCAN, the best at each charge that the defect held. A relaxation stops, often at its first step in the second functional, once it is predicted to gain under 4 meV more in the first or 8 meV in the second, and that gain is counted. One that runs out of steps may have up to 50 meV left. The size correction (after Kumagai and Oba) uses a static permittivity of 14 to 41 by axis.", "Where La has a partly filled d or f shell, its levels are less sure, since its structures and spins are r²SCAN's, and a hybrid too can misplace such a shell.", "Each charge's spin was chosen in PBEsol, at a k-point that splits degenerate levels, so a higher one may be the true one. Only its likeliest places were calculated, so a lower one may have been missed. Only the nearest neighbours are listed, so longer bonds may be left out.", "In such a compound of Nb, HSE06's gap may be too wide as well as too narrow, and the levels' depths err with it.", "The remaining notes are on the crystal's structure and ground state.", "In a wide-gap oxide of Ti, V, Nb, Ta, Mo or W, the gap in r²SCAN is typically 0 to 15% below the measured edge of absorption, by our tests."], "structure": {"cell": {"a": 7.401, "b": 11.563, "c": 5.241, "beta": 131.53}, "sites": [["La", "4e", 0, 0.1287, 0.25], ["Nb", "4e", 0, 0.6069, 0.25], ["O", "8f", 0.1497, 0.2949, 0.6602], ["O", "8f", 0.2386, 0.4665, 0.179]], "relaxed_in": "r²SCAN", "starting_structure": "a measured one from the Crystallography Open Database"}, "values": {"host_band_gap_eV": 5.37, "stable_charges": null, "transition_levels": [{"charges": "+3/+2", "above_valence_band_eV": 3.53, "below_conduction_band_eV": 1.84}, {"charges": "+2/0", "above_valence_band_eV": null, "below_conduction_band_eV": null}, {"charges": "0/-2", "above_valence_band_eV": null, "below_conduction_band_eV": null}, {"charges": "-2/-3", "above_valence_band_eV": null, "below_conduction_band_eV": null}]}, "ground_state": {"method": "r²SCAN", "program": "our DFT code", "energy_above_hull_meV_per_atom": 0, "magnetic_order": "none"}, "notes_on_the_results": {"notes": ["VASP then ran HSE06 on seven of the defect's structures and on the perfect cell, with the atoms held. Those are the states that were stable in r²SCAN or might become so, and the hybrid hasn't tested any other charge. The valence-band top is the perfect cell's highest level, moved by r²SCAN's step from its k-point to the true top, and the gap of 5.4 eV is HSE06's by our DFT code.", "The study in r²SCAN has these doubts. The energy at a charge of −3 turns on whether one of its orbitals shifts with a band edge from r²SCAN to HSE06, so neither that nor its levels are settled. At a charge of −2, but for the move of the conduction-band bottom to HSE06's, electrons are bound hardly more deeply than in the perfect crystal, if at all, and may lie on the host. So that charge isn't counted. The closed shell at a charge of +1 came out unstable beside a stable open one, from whose structure it wasn't started. So a lower form or spin of it may have been missed, and its energy and levels aren't settled. The closed shell at a charge of −1 came out unstable beside a stable open one, from whose structure it wasn't started. So a lower form or spin of it may have been missed, and its energy and levels aren't settled. Whether a charge more negative than −1 is stable isn't known, since that turns on an energy that this method can't give. The hybrid ran only on its structures, so a level beside a charge of +1, −1 and −2 isn't settled here either.", "As the Fermi level rises through the gap, the defect's charge seems to go from +3 to +2, then 0, then −2, then −3. (+3/+2) lies 3.53 eV above the valence-band top and 1.84 eV below the conduction-band bottom. (+2/0) isn't settled, and came out 3.95 eV above the valence-band top and 1.42 eV below the conduction-band bottom. It takes more than one electron at once (negative U), and there the charge +1 lies 0.41 eV higher. (0/−2) isn't settled, and came out 4.78 eV above the valence-band top and 0.59 eV below the conduction-band bottom. It takes more than one electron at once (negative U), and there the charge −1 lies 0.20 eV higher. (−2/−3) isn't settled, and came out 5.04 eV above the valence-band top and 0.33 eV below the conduction-band bottom.", "Counting from the valence-band top, the study from r²SCAN's energies, in the same gap, has (+3/+2) at 3.52 eV; (+2/0) at 3.95 eV; (0/−2) at 4.65 eV; (−2/−3) at 4.89 eV. Not all of that study's levels are settled.", "At a charge of +3, it has 6 O at 2.28 to 2.39 Å. At a charge of +2, with one unpaired electron and 79% of the atoms' spin on one Nb, it has 6 O at 2.29 to 2.50 Å. At a charge of 0, with one unpaired electron and 88% of the atoms' spin on three Nb, it has 6 O at 2.34 to 2.45 Å. At a charge of −2, with one unpaired electron and 78% of the atoms' spin on one Nb, it has 6 O at 2.35 to 2.52 Å. At a charge of −3, it has 6 O at 2.36 to 2.45 Å."]}, "run_times": {"this_property": ["Our DFT code, r²SCAN single point (12 atoms, 60 k-points): 9 s on 4 vCPUs (AMD EPYC).", "Our DFT code, HSE06 single point with band energies (12 atoms, 32 k-points, bands at 6 k-points): 83 s on 16 vCPUs (AMD EPYC).", "Our DFT code, r²SCAN single point with band energies (12 atoms, 128 k-points, bands at 4 k-points): 12 s on 4 vCPUs (AMD EPYC).", "Our DFT code, r²SCAN DFPT Γ-point phonons, permittivity and Born charges with their ground state (12 atoms, 60 k-points, further k-points of its own for the field's response): 13 s on 16 vCPUs (AMD EPYC).", "Our DFT code, r²SCAN DFPT Γ-point phonons with their ground state (12 atoms, 224 k-points): 48 s on 16 vCPUs (Intel Xeon).", "pydefect, finite-size charge corrections, 29 runs: 2 to 3 s each on 4 vCPUs, summing to 66 s.", "Its runs, timed or not, include those on the perfect crystal, and the semilocal search for the defect's structures."]}}